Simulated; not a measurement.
{"formula": "Sm2(CN2)3", "space_group": "C2/m", "property": "infrared spectrum", "method": {"name": "r²SCAN, from the harmonic vibrations at Γ and the Born charges", "program": "our DFT code", "known_error": "In our tests of r²SCAN on 200 measured infrared and Raman lines of 41 crystals, half of the frequencies were within 1.6% and nine in ten within 7%, soft ones worst, but no intensity was compared with a measurement; none of those tests used our PAW files with 4f in the core."}, "notes": ["By symmetry, the optical modes are 10Ag + 5Bg, seen in Raman spectra alone; and 5Au + 10Bu, seen in infrared spectra alone.", "Only a few kinds of bond are examined in naming a mode's motion, so it may also stretch others.", "The lines are at their harmonic, transverse frequencies. Stability away from Γ wasn't calculated. Intensities are areas, averaged over directions and for a mole of the formula as it's written. A relative one has the largest as 100, and is null where symmetry forbids the line. Brackets give the direction of the field that is absorbed. Only the main shares of the kinetic energy are given.", "The remaining notes are on the crystal's structure and ground state.", "Sm is calculated as trivalent, with its 4f electrons held in the core, so their moment and levels are left out. Its PAW file is pslibrary's, regenerated with an added f projector that was set by agreement with VASP.", "Sm's empty 4f level may really lie below the conduction band, and narrow the gap.", "The gap in r²SCAN is usually too narrow, unless a real 4f level lies inside it."], "caution": "The crystal's structure or ground state is in some doubt; see the notes after the results.", "structure": {"cell": {"a": 14.609, "b": 3.891, "c": 5.284, "beta": 96.07}, "sites": [["Sm", "4i", 0.1345, 0, 0.5722], ["C", "2a", 0, 0, 0], ["C", "4i", 0.3281, 0, 0.9048], ["N", "4i", 0.0114, 0, 0.2327], ["N", "4i", 0.3104, 0, 0.67], ["N", "4i", 0.3426, 0, 0.1345]], "relaxed_in": "r²SCAN", "starting_structure": "a calculated one from the Materials Project"}, "values": {"infrared_active_lines": 15, "strongest_line_cm-1": 2086, "its_intensity_km_per_mol": 12372, "total_intensity_km_per_mol": 16265, "highest_polar_longitudinal_frequency_cm-1": 2249, "lines": [{"frequency_cm-1": 84, "symmetry": "Bg", "relative_intensity": null, "raman_active": true, "kinetic_energy": "Sm 91%"}, {"frequency_cm-1": 93, "symmetry": "Ag", "relative_intensity": null, "raman_active": true, "kinetic_energy": "Sm 86%"}, {"frequency_cm-1": 160, "symmetry": "Au (∥ b)", "relative_intensity": 0, "raman_active": false, "kinetic_energy": "N 60%, C 28%", "motion": "shifts CN₂ groups"}, {"frequency_cm-1": 174, "symmetry": "Ag", "relative_intensity": null, "raman_active": true, "kinetic_energy": "Sm 73%, N 24%"}, {"frequency_cm-1": 175, "symmetry": "Bg", "relative_intensity": null, "raman_active": true, "kinetic_energy": "N 99%", "motion": "turns CN₂ groups"}, {"frequency_cm-1": 179, "symmetry": "Bu (⊥ b)", "relative_intensity": 2, "raman_active": false, "kinetic_energy": "N 63%, C 24%", "motion": "shifts CN₂ groups"}, {"frequency_cm-1": 209, "symmetry": "Bu (⊥ b)", "relative_intensity": 2, "raman_active": false, "kinetic_energy": "N 64%, C 23%", "motion": "shifts CN₂ groups"}, {"frequency_cm-1": 215, "symmetry": "Ag", "relative_intensity": null, "raman_active": true, "kinetic_energy": "N 69%, Sm 26%", "motion": "turns CN₂ groups"}, {"frequency_cm-1": 241, "symmetry": "Au (∥ b)", "relative_intensity": 4, "raman_active": false, "kinetic_energy": "N 54%, C 30%, Sm 16%", "motion": "shifts CN₂ groups"}, {"frequency_cm-1": 241, "symmetry": "Ag", "relative_intensity": null, "raman_active": true, "kinetic_energy": "N 64%, C 25%", "motion": "shifts CN₂ groups"}, {"frequency_cm-1": 256, "symmetry": "Bu (⊥ b)", "relative_intensity": 11, "raman_active": false, "kinetic_energy": "N 56%, Sm 25%, C 19%", "motion": "shifts CN₂ groups"}, {"frequency_cm-1": 275, "symmetry": "Bg", "relative_intensity": null, "raman_active": true, "kinetic_energy": "N 61%, C 31%", "motion": "shifts CN₂ groups"}, {"frequency_cm-1": 294, "symmetry": "Ag", "relative_intensity": null, "raman_active": true, "kinetic_energy": "N 73%, C 26%", "motion": "shifts CN₂ groups"}, {"frequency_cm-1": 297, "symmetry": "Bu (⊥ b)", "relative_intensity": 3, "raman_active": false, "kinetic_energy": "N 84%", "motion": "turns CN₂ groups"}, {"frequency_cm-1": 321, "symmetry": "Au (∥ b)", "relative_intensity": 0, "raman_active": false, "kinetic_energy": "N 100%", "motion": "turns CN₂ groups"}, {"frequency_cm-1": 325, "symmetry": "Bg", "relative_intensity": null, "raman_active": true, "kinetic_energy": "N 97%", "motion": "turns CN₂ groups"}, {"frequency_cm-1": 351, "symmetry": "Ag", "relative_intensity": null, "raman_active": true, "kinetic_energy": "N 98%", "motion": "turns CN₂ groups"}, {"frequency_cm-1": 370, "symmetry": "Bu (⊥ b)", "relative_intensity": 0, "raman_active": false, "kinetic_energy": "N 64%, C 36%", "motion": "shifts CN₂ groups"}, {"frequency_cm-1": 625, "symmetry": "Au (∥ b)", "relative_intensity": 0, "raman_active": false, "kinetic_energy": "C 69%, N 31%", "motion": "bends CN₂ groups"}, {"frequency_cm-1": 637, "symmetry": "Bu (⊥ b)", "relative_intensity": 2, "raman_active": false, "kinetic_energy": "C 66%, N 34%", "motion": "bends CN₂ groups"}, {"frequency_cm-1": 658, "symmetry": "Ag", "relative_intensity": null, "raman_active": true, "kinetic_energy": "C 65%, N 35%", "motion": "bends CN₂ groups"}, {"frequency_cm-1": 674, "symmetry": "Au (∥ b)", "relative_intensity": 1, "raman_active": false, "kinetic_energy": "C 65%, N 35%", "motion": "bends CN₂ groups"}, {"frequency_cm-1": 682, "symmetry": "Bg", "relative_intensity": null, "raman_active": true, "kinetic_energy": "C 64%, N 36%", "motion": "bends CN₂ groups"}, {"frequency_cm-1": 711, "symmetry": "Bu (⊥ b)", "relative_intensity": 0, "raman_active": false, "kinetic_energy": "C 60%, N 40%", "motion": "bends CN₂ groups"}, {"frequency_cm-1": 1323, "symmetry": "Bu (⊥ b)", "relative_intensity": 0, "raman_active": false, "kinetic_energy": "N 99%", "motion": "stretches C–N symmetrically"}, {"frequency_cm-1": 1331, "symmetry": "Ag", "relative_intensity": null, "raman_active": true, "kinetic_energy": "N 99%", "motion": "stretches C–N symmetrically"}, {"frequency_cm-1": 1352, "symmetry": "Ag", "relative_intensity": null, "raman_active": true, "kinetic_energy": "N 100%", "motion": "stretches C–N symmetrically"}, {"frequency_cm-1": 2034, "symmetry": "Bu (⊥ b)", "relative_intensity": 2, "raman_active": false, "kinetic_energy": "C 72%, N 28%", "motion": "stretches C–N antisymmetrically"}, {"frequency_cm-1": 2059, "symmetry": "Ag", "relative_intensity": null, "raman_active": true, "kinetic_energy": "C 71%, N 29%", "motion": "stretches C–N antisymmetrically"}, {"frequency_cm-1": 2086, "symmetry": "Bu (⊥ b)", "relative_intensity": 100, "raman_active": false, "kinetic_energy": "C 72%, N 28%", "motion": "stretches C–N antisymmetrically"}]}, "ground_state": {"method": "r²SCAN", "program": "our DFT code", "energy_above_hull_meV_per_atom": 0, "magnetic_order_without_4f_moments": "none"}, "notes_on_the_results": {"notes": ["The Born charges, as means over directions and each element's atoms, are 4.26 for Sm, 1.75 for C and −2.29 for N. A line's dipole needn't follow from the mean Born charges, since their principal values run from −0.07 to 5.32 for C and from −4.64 to −0.73 for N.", "The remaining notes are on the crystal's structure and ground state.", "Learned potentials relaxed some other structures of this formula and put them higher, and DFT didn't calculate them, so one may still be lower."]}, "run_times": {"this_property": ["Our DFT code, r²SCAN DFPT Γ-point phonons, permittivity and Born charges with their ground state (11 atoms, 135 k-points, 240-point k-mesh for the field's response in a reduced basis, 1,280-point k-mesh for the sum of the electric susceptibility): 32 min on 4 vCPUs (Intel Xeon Platinum 8259CL)."]}}